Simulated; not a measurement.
{"formula": "Li4Ge2F", "space_group": "Cmmm", "property": "relaxed structure and formation energy", "method": {"name": "r²SCAN", "program": "dft", "known_error": "On alloys and other crystals with few anions or none in our tests, it missed measured formation enthalpies by 0.05 eV per atom and volumes by 1.5% on average. Its competing phases and elements may have used any of our builds. Put on one zero, their energies agreed within 0.13 meV per atom in nine of ten, but about one magnetic run in fifty ended in another state."}, "notes": ["A learned potential took the relaxation's first steps, and DFT finished it. No distortion of lower symmetry was looked for, except any that an order of spins or orbitals brings, so the crystal may be unstable against one.", "The hull is built from a list of measured and predicted phases of these elements, in the same method. Most of those were relaxed by a learned potential and then loosely by DFT, which in a few left the potential's cell as it was.", "The states at the Fermi level are averaged over about 0.1 eV.", "A label such as Li1 counts that element's sites, in the structure's order.", "The formation energy is relative to bcc Li, diamond Ge and F₂ molecules.", "Our list of phases has no other structure of this formula, so none was compared."], "values": {"formation_energy_eV_per_atom": -1.124, "energy_above_hull_meV_per_atom": 30, "cohesive_energy_eV_per_atom": 3.26, "band_gap_eV": 0.0, "states_at_fermi_level_per_eV_per_atom": 0.08, "unenhanced_sommerfeld_coefficient_mJ_per_K2_per_mol_of_atoms": 0.2, "density_g_per_cm3": 3.33, "volume_Å3_per_atom": 13.67, "magnetic_order": "none", "dimensions_of_bonding": 3, "is_polar": false, "nearest_neighbours_Å": {"Li–F": 1.94, "Ge–Ge": 2.53}, "neighbours": {"Li1": "2 F at 1.94 Å (180° apart), 8 Li (4 at 2.80 and 4 at 2.83 Å) and 4 Ge at 3.00 Å", "Li2": "2 F at 2.06 Å (180° apart), 8 Li (4 at 2.83 and 4 at 2.89 Å) and 4 Ge at 2.92 Å", "Li3": "1 F at 2.02 Å, 6 Ge (2 at 2.73 and 4 at 2.83 Å) and 4 Li (2 at 2.75 and 2 at 2.80 Å)", "Ge": "2 Ge at 2.53 Å and 10 Li at 2.73 to 3.00 Å", "F": "6 Li (2 at 1.94, 2 at 2.02 and 2 at 2.06 Å) [FLi₆ octahedron]"}, "lowest_mixture_of_other_formulas": [{"formula": "Li9Ge4", "space_group": "C2/m", "share_of_atoms": 0.371, "formation_energy_eV_per_atom": -0.388, "structure_is_by_analogy": true}, {"formula": "LiGe", "space_group": "I4_1/a", "share_of_atoms": 0.343, "formation_energy_eV_per_atom": -0.302, "structure_is_from": "the Materials Project"}, {"formula": "LiF", "space_group": "Fm-3m", "share_of_atoms": 0.286, "formation_energy_eV_per_atom": -3.171, "structure_is_from": "the Materials Project"}], "energy_above_that_mixture_meV_per_atom": 30}, "structure": {"cell": {"a": 3.872, "b": 11.977, "c": 4.128}, "sites": [["Li", "2a", 0, 0, 0], ["Li", "2c", 0.5, 0, 0.5], ["Li", "4i", 0, 0.3315, 0], ["Ge", "4j", 0, 0.1822, 0.5], ["F", "2b", 0.5, 0, 0]], "relaxed_in": "r²SCAN", "before_relaxation": {"source": "a calculated one from the Open Quantum Materials Database", "space_group": "Cmmm", "cell": {"a": 3.882, "b": 11.82, "c": 4.111}, "sites": [["Li", "2a", 0, 0, 0], ["Li", "2c", 0.5, 0, 0.5], ["Li", "4i", 0, 0.3298, 0], ["Ge", "4j", 0, 0.18, 0.5], ["F", "2b", 0.5, 0, 0]]}}, "notes_on_the_results": {"notes": ["The relaxed crystal is itself among the listed phases, one from OQMD.", "No moments survive from a start with parallel spins."]}, "run_times": {"relaxation_and_ground_state": ["The learned potential PET-MAD, first guess at the structure, which DFT may not use (7 atoms): 10 s on 4 vCPUs (AMD EPYC).", "r²SCAN single point, 4 runs (7 atoms): from 8 s (120 k-points, spin-polarised) to 11 s (480 k-points, spin-polarised, light settings) on 4 vCPUs (Intel Xeon), summing to 38 s.", "r²SCAN relaxation, 2 runs (7 atoms): 5 s (400 k-points, 8 steps) and 10 s (864 k-points, 6 steps) on 16 vCPUs (Intel Xeon).", "r²SCAN single point with band energies (7 atoms, 480 k-points, bands at 358 k-points): 6 s on 16 vCPUs (Intel Xeon).", "Together these used 8.8 vCPU-minutes."]}}